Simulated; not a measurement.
{"formula": "Bi2O2Se", "space_group": "C2/c", "property": "point defect", "of": {"defect": "N on O's site"}, "method": {"name": "r²SCAN+rVV10 supercell at one k-point, searched from several starting structures in PBEsol, corrected for its size, and set against HSE06's band edges", "program": "VASP 6.6.1, with our DFT code for the band edges and the permittivity, and pydefect 0.10.1 for the correction", "known_error": "Twenty-four acceptors' levels were 0.26 eV from measured ones on average, and mostly too deep; formation energies were 0.5 eV off for Schottky and Frenkel pairs, nearly all in halides, and a like calculation of neutral oxygen vacancies was 0.8 eV off."}, "notes": ["Charges from +3 to −1 were calculated, in a supercell of 50 atoms whose images lie 9.7 Å apart. There, at one mean-value k-point, away from Γ, VASP relaxed 17 defect structures with PBEsol, and then, with r²SCAN+rVV10, the best at each charge that the defect held. A relaxation stops, often at its first step in the second functional, once it is predicted to gain under 4 meV more in the first or 8 meV in the second, and that gain is counted. One that runs out of steps may have up to 50 meV left. The size correction (after Kumagai and Oba) uses a static permittivity of 26 to 99 by axis.", "Only the nearest neighbours are listed, so longer bonds may be left out.", "The remaining notes are on the crystal's structure and ground state.", "Without spin–orbit coupling, the gap in r²SCAN+rVV10 of a compound of Pb, Bi or Po can be far wider than the real one, as it is in PbTe and Bi₂Te₃.", "With spin–orbit coupling a gap in r²SCAN+rVV10 is usually too narrow, so it needn't be nearer the real one than the gap without."], "caution": "Some of these results are doubtful; see the notes after them.", "values": {"host_band_gap_eV": 1.61, "stable_charges": [3, 1, -1], "further_charges_may_be_stable": true, "transition_levels": [{"charges": "+3/+1", "above_valence_band_eV": 0.62, "below_conduction_band_eV": 0.99}, {"charges": "+1/-1", "above_valence_band_eV": 0.78, "below_conduction_band_eV": 0.83}], "formation_energy_with_fermi_level_at_valence_band_top_eV": {"+3": 0.67, "+1": 1.9, "0": 2.96, "-1": 3.47}, "formation_energy_with_fermi_level_in_mid_gap_eV": 2.67, "growth_for_these_energies": {"favours_the_defect": "most", "chemical_potentials_from_elements_at_0_K_eV": {"N": -1.03, "O": -2.24}, "in_equilibrium_with": ["the phases into which the crystal would decompose, in its place", "elemental Bi", "N₂ gas at 1000 K and 1 bar", "solid Bi₂O₃ from the Materials Project"]}, "capture_of_a_carrier": {"charge_before": 0, "captures": "electron", "zero_phonon_line_eV": 1.1, "relaxation_energy_eV": 0.51, "mean_phonon_energy_meV": 20, "huang_rhys_factor": 25.3, "classical_barrier_to_nonradiative_capture_eV": 0.17, "emission_peak_if_radiative_eV": 0.59, "emission_width_at_300_K_eV": 0.39}}, "structure": {"cell": {"a": 9.985, "b": 6.789, "c": 6.963, "beta": 123.51}, "sites": [["Bi", "8f", 0.1355, 0.1845, 0.1679], ["O", "8f", 0.1146, 0.0965, 0.4808], ["Se", "4e", 0, 0.576, 0.25]], "relaxed_in": "r²SCAN+rVV10", "starting_structure": "a calculated one from the Alexandria database"}, "ground_state": {"method": "r²SCAN+rVV10", "program": "our DFT code", "energy_above_hull_meV_per_atom": 127, "magnetic_order": "none"}, "repeats": [{"of": "the study of a defect", "report": ["With r²SCAN+rVV10, our DFT code recomputed the charge states that are stable or nearly so, on VASP's structures, with its own PAW files and elemental energies. The conditions of growth, the permittivity and HSE06's shift of the band edges weren't recomputed. Our DFT code's orbitals weren't examined, so VASP's runs decide which states count, and which of them move with a band edge. VASP's values are in brackets. Counting from the valence-band top, it has (+3/+1) at 0.63 eV (0.62 eV); (+1/−1) at 0.78 eV (0.78 eV). The defect's formation energy in mid-gap is 2.76 eV (2.67 eV), and its emission peaks at 0.59 eV (0.59 eV). The band is 0.39 eV wide (0.39 eV) at 300 K, but that keeps the phonons' energy from VASP's forces. The light is that of the transition that was picked from VASP's levels, and its relaxation is 0.51 eV (0.51 eV).", "The repeat doesn't remove any doubt that the notes give."], "run_times": {"this_calculation": ["Our DFT code, r²SCAN+rVV10 single point, 7 runs (50 atoms, 1 k-point): from 24 s (charged cell) to 63 s on 4 vCPUs (Intel Xeon), summing to 4.6 min.", "pydefect, finite-size charge corrections, 5 runs: 2 to 3 s each on 4 vCPUs (AMD EPYC), summing to 12 s.", "Our DFT code, r²SCAN+rVV10 single point with band energies, 2 runs (10 atoms, 100 k-points): 14 s (bands at 4 k-points) and 17 s (bands at 26 k-points) on 4 vCPUs (Intel Xeon).", "Together these used 21 vCPU-minutes."]}}], "notes_on_the_results": {"notes": ["Aligned by the mean electrostatic potential, HSE06's valence-band top lies 0.26 eV below r²SCAN+rVV10's, and its conduction-band bottom 0.09 eV above r²SCAN+rVV10's, whose gap is 1.26 eV with the supercell's settings. These values leave out spin–orbit coupling, which narrows the ground state's gap by 0.18 eV. Unless it is said below, a deep level stays put while those edges move, so its depth changes by that edge's shift.", "The level (+3/+1) takes more than one electron at once, but there the charge +2 lies 0.05 eV higher, so near that a negative U isn't shown. The level (+1/−1) takes more than one electron at once (negative U), and there the charge 0 lies 0.27 eV higher.", "At a charge of −1, it has 4 Bi at 2.21 to 2.59 Å, where O had 4 Bi at 2.19 to 2.77 Å. At a charge of +1, it has 1 Se at 1.92 Å and 2 Bi at 2.34 to 2.42 Å, where O had 3 Bi at 2.19 to 2.38 Å (of which 1 Bi is now 3.95 Å away), and lies 1.4 Å off the site. At a charge of +3, it has 1 Se at 1.80 Å and 1 Bi at 2.39 Å, where O had 3 Bi at 2.19 to 2.38 Å (of which 2 Bi are now 2.53 to 3.88 Å away), and lies 1.4 Å off the site, and 2 Se atoms have moved 0.7 to 0.8 Å off their sites, and two Se have formed a bond of 2.54 Å.", "These energies put the crystal 56 meV per atom above its competing phases of other formulas, so it is taken as level with them, which narrows the chemical potentials' range or fixes them.", "At a charge of 0 the defect can capture an electron from the conduction-band bottom, which frees 1.10 eV. The atoms then move, by 6.2 amu^½ Å in mass-weighted distance, and give 0.51 eV to phonons, so the emission peaks at 0.59 eV. Of that relaxation, 0.11 eV is the correction for the cell's size, mostly for the ions' polarisation beyond it. The motion and its forces are only those within the cell. By the forces that set off that motion, the phonons' mean energy is 20 meV, and so the Huang–Rhys factor is 25. That makes the band 0.24 eV wide at half its height in the cold, and 0.39 eV at 300 K. The two states' parabolas cross 0.17 eV up, which is the classical barrier to capture without light. Any error in HSE06's gap passes into these energies. This capture is at the level (0/−1), 0.51 eV above the valence-band top and 1.10 eV below the conduction-band bottom. That isn't among the levels above, since the state at a charge of 0 misses being stable by 0.27 eV where it comes nearest. In that state, with one unpaired electron and 68% of the atoms' spin on two Se, it has 4 Bi at 2.24 to 2.59 Å, where O had 4 Bi at 2.19 to 2.77 Å. Stiff modes rule the phonons' mean energy, so the Huang–Rhys factor is a lower bound. In our tests in GaN, this method's emission peaks were 0.15 to 0.9 eV too low.", "At a charge of +3 at least one starting structure didn't settle, or rearranged the whole cell, and is left out. Not every starting structure settled in the search for a distortion that traps a hole at a charge of −1, so a lower state at a charge of 0 may have been missed.", "These numbers aren't settled, and are only for information. With the Fermi level at the valence-band top, the formation energy came out at 1.33 eV at a charge of +2.", "N₂ and O₂ are taken as no richer than at 1000 K and 1 bar, and all else is at 0 K. No growth is in equilibrium with so unstable a crystal. Its own atoms' chemical potentials are on average 0.06 eV higher than those that are used, and one element's may be many times that, which would shift the formation energies, but not the levels.", "The remaining notes are on the crystal's structure and ground state.", "The crystal lies 127 meV per atom above another structure of this formula, one from the Materials Project in space group I4/mmm."]}, "run_times": {"this_property": ["Our DFT code, r²SCAN single point, 2 runs (10 atoms): 6 s (48 k-points) and 16 s (6×6×6 k-mesh) on 4 vCPUs (AMD EPYC).", "Our DFT code, r²SCAN single point with band energies, 3 runs (10 atoms, 48 k-points): from 7 s (bands at 48 k-points) to 12 s (bands at 98 k-points) on 4 vCPUs (AMD EPYC), summing to 26 s.", "Our DFT code, HSE06 single point with band energies (10 atoms, 80 k-points, bands at 8 k-points): 2.4 min on 16 vCPUs (AMD EPYC).", "Our DFT code, r²SCAN single point with band energies (10 atoms, 100 k-points, bands at 4 k-points): 19 s on 4 vCPUs (AMD EPYC).", "Our DFT code, r²SCAN DFPT Γ-point phonons, permittivity and Born charges with their ground state (10 atoms, 80 k-points, further k-points of its own for the field's response): 72 s on 16 vCPUs (AMD EPYC).", "pydefect, finite-size charge corrections, 23 runs: 2 to 5 s each on 4 vCPUs, summing to 55 s.", "Its runs, timed or not, include those on the perfect crystal, and any on an element, but not those behind its hull of competing phases."]}}